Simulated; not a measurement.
{"formula": "LiAsO3", "space_group": "C2/c", "property": "relaxed structure and formation energy", "method": {"name": "r²SCAN", "program": "dft", "known_error": "On oxides and halides in our tests, it missed measured formation enthalpies by 0.07 eV per atom and volumes by 1% on average. Its competing phases and elements may have used one too. Put on one zero, their energies agreed within 0.13 meV per atom in nine of ten, but about one magnetic run in fifty ended in another state."}, "notes": ["The hull is built from a list of measured and predicted phases of these elements, in the same method. Most of those were relaxed by a learned potential and then loosely by DFT, which in a few left the potential's cell as it was.", "A label such as Li1 counts that element's sites, in the structure's order.", "The formation energy is relative to bcc Li, black As (not its usual form) and O₂ molecules.", "A real form can lie above another if it is made at high pressure or temperature. DFT can also misrank two forms, as r²SCAN puts rutile above anatase, and hcp Co above bcc.", "The gap in r²SCAN is typically 20 to 30% too narrow, by our tests."], "values": {"formation_energy_eV_per_atom": -1.69, "energy_above_hull_meV_per_atom": 27, "cohesive_energy_eV_per_atom": 4.28, "band_gap_eV": 4.07, "gap_is_direct": false, "least_direct_gap_eV": 4.22, "density_g_per_cm3": 3.72, "volume_Å3_per_atom": 11.6, "magnetic_order": "none", "dimensions_of_bonding": 3, "is_polar": false, "nearest_neighbours_Å": {"As–O": 1.64, "Li–O": 1.93}, "neighbours": {"Li1": "6 O (2 at 1.99, 2 at 2.14 and 2 at 2.32 Å) [LiO₆ octahedron, uneven bonds, angles 81 to 100°]", "Li2": "4 O (2 at 1.93 and 2 at 1.98 Å) [LiO₄, with angles of 95, 98, 103 and 159°]", "As": "4 O (2 at 1.64 and 2 at 1.76 Å) [AsO₄ tetrahedron, angles 100 to 122°]", "O1": "1 As at 1.64 Å and 2 Li at 1.98 and 2.14 Å", "O2": "1 As at 1.64 Å and 3 Li (1 at 1.93, 1 at 1.99 and 1 at 2.32 Å)", "O3": "2 As at 1.76 Å (128° apart)"}, "shortest_distances_of_other_pairs_Å": {"Li–Li": 2.8}, "lowest_mixture_of_other_formulas": [{"formula": "Li3AsO4", "space_group": "Pmn2_1", "share_of_atoms": 0.533, "formation_energy_eV_per_atom": -2.087, "structure_is_from": "the Materials Project"}, {"formula": "As2O5", "space_group": "P2_12_12_1", "share_of_atoms": 0.467, "formation_energy_eV_per_atom": -1.209, "structure_is_from": "the Materials Project"}], "energy_above_that_mixture_meV_per_atom": -13}, "measured": ["Measured at an unlisted temperature: a = 10.180 Å, b = 9.430 Å, c = 5.250 Å and β = 110.53° (Hilmer and Dornberger-Schiff, Acta Crystallographica 9, 87, 1956; COD 2310602). The relaxed volume is 1.7% smaller. In the measured cell, the relaxed fractional coordinates put every atom within 0.18 Å of its measured place. One Li atom's 4 nearest O in the measured crystal lie at a mean of 2.07 Å, and in the relaxed one the same atoms lie at a mean of 1.95 Å. Either the calculation or the measurement may be at fault, since published coordinates are often much less sure than the cell.", "Measured: density 3.66 g/cm³ (single crystal, pycnometry).", "Measured: volume 11.80 Å³/atom (diffraction)."], "structure": {"cell": {"a": 10.147, "b": 9.326, "c": 5.224, "beta": 110.26}, "sites": [["Li", "4e", 0, 0.105, 0.25], ["Li", "4e", 0, 0.7872, 0.25], ["As", "8f", 0.2081, 0.4043, 0.2366], ["O", "8f", 0.1282, 0.2519, 0.126], ["O", "8f", 0.1195, 0.084, 0.6412], ["O", "8f", 0.1385, 0.4653, 0.4814]], "relaxed_in": "r²SCAN", "before_relaxation": {"source": "a measured one from the Crystallography Open Database", "space_group": "C2/c", "cell": {"a": 10.18, "b": 9.43, "c": 5.25, "beta": 110.53}, "sites": [["Li", "4e", 0, 0.111, 0.25], ["Li", "4e", 0, 0.78, 0.25], ["As", "8f", 0.206, 0.404, 0.232], ["O", "8f", 0.125, 0.255, 0.15], ["O", "8f", 0.128, 0.091, 0.619], ["O", "8f", 0.131, 0.475, 0.452]]}}, "notes_on_the_results": {"notes": ["DFT reaches this structure both by itself and after a learned potential has taken the relaxation's first steps. No distortion of lower symmetry was looked for, except any that an order of spins or orbitals brings, so the crystal may be unstable against one.", "Through its 6 O, Li1 shares edges with 5 Li, and corners with 6 As. Through its 4 O, Li2 shares edges with 3 Li, and corners with 4 As. Through its 4 O, As shares corners with 5 Li and 2 As (As–O–As 128°).", "The crystal lies 27 meV per atom above another structure of this formula, a measured one (COD 1529820) in space group R-3. That structure has a formation energy of −1.716 eV per atom and 9.5 Å³ per atom, and is listed with 10 atoms in its primitive cell. On its own mesh of k-points, that structure's gap is 4.6 eV in r²SCAN.", "The relaxed crystal is itself among the listed phases, one from the Materials Project, and the Materials Project or the COD lists a sample in its space group.", "No moments survive from a start with parallel spins.", "The band gap is indirect, from a point near k = (0.73, 0.02, −0.1) to Γ. The least direct gap lies at Γ. Here k is in the reciprocal axes of the conventional cell."]}, "run_times": {"relaxation_and_ground_state": ["r²SCAN single point, 2 runs (20 atoms, 40 k-points, spin-polarised): 14 to 18 s each on 4 vCPUs (AMD EPYC).", "r²SCAN single point (20 atoms, 168 k-points): 5 s on 16 vCPUs (AMD EPYC).", "r²SCAN relaxation, 2 runs (20 atoms): 11 s (40 k-points, 6 steps) and 11 s (30 k-points, 8 steps) on 16 vCPUs (AMD EPYC).", "r²SCAN single point with band energies (20 atoms, 40 k-points, bands at 79 k-points): 9 s on 16 vCPUs (AMD EPYC).", "r²SCAN single point with band energies, 2 runs (20 atoms, 40 k-points): 11 s (bands at 22 k-points) and 13 s (bands at 17 k-points) on 4 vCPUs (AMD EPYC).", "Together these used 13 vCPU-minutes."]}}